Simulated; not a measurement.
{"formula": "Bi2MoO6", "space_group": "Cmce", "property": "electronic permittivity and Born charges", "method": {"name": "HSE06 perturbation theory, with the ions held, on the structure from r²SCAN", "program": "dft", "known_error": "In our tests of HSE06 on 19 crystals without moments, the electronic permittivity was typically 2% from the measured one, and at worst 35% too low."}, "notes": ["The remaining notes are on the crystal's structure and ground state.", "A real form can lie above another if it is made at high pressure or temperature. DFT can also misrank two forms, as r²SCAN puts rutile above anatase, and hcp Co above bcc.", "The ground state's two gaps alone don't show whether spin–orbit coupling has inverted the bands."], "caution": "Some of these results are doubtful; see the notes after them.", "structure": {"cell": {"a": 5.374, "b": 16.633, "c": 5.387}, "sites": [["Bi", "8f", 0, 0.1726, 0.4769], ["Mo", "4a", 0, 0, 0], ["O", "8e", 0.25, 0.2499, 0.25], ["O", "8e", 0.25, 0.4813, 0.25], ["O", "8f", 0, 0.1099, 0.0767]], "relaxed_in": "r²SCAN", "starting_structure": "a calculated one from the Materials Project"}, "values": {"electronic_permittivity": null, "refractive_index": null, "principal_refractive_indices": null, "birefringence": null, "reflectance_below_the_gap": null, "electronic_polarisability_Å3_per_formula_unit": null, "electronic_permittivity_tensor": null, "born_charges_e": null}, "ground_state": {"method": "r²SCAN", "program": "dft", "energy_above_hull_meV_per_atom": 59, "magnetic_order": "none"}, "notes_on_the_results": {"notes": ["The numbers that follow are only as calculated, and are too unsure to count as results. The response to a field didn't converge with the k-points of our usual mesh, and no finer one was run.", "Electronic permittivity ε∞, with the ions held: 7.11 along a, 6.46 along b and 7.35 along c, with a mean of 6.98. Well below the gap and above the vibrations, the mean gives a refractive index of 2.641, and the birefringence is 0.169.", "Born charges in e, as means over directions: Bi +4.90 (principal values +4.11, +4.65 and +5.95), Mo +11.48 (principal values +8.89, +12.49 and +13.05), O1 −3.06, O2 −4.15 (principal values −9.13, −1.96 and −1.37), O3 −3.43 (principal values −5.74, −2.36 and −2.19).", "Where the gap without exact exchange is narrow or closed, as it is here, HSE06's electronic permittivity can be far off.", "Spin–orbit coupling may invert the bands, and these values, which leave it out, could then be far off.", "The structure's stability wasn't tested in HSE06. In r²SCAN a vibration at Γ is imaginary, at 362i cm⁻¹.", "The remaining notes are on the crystal's structure and ground state.", "The crystal lies 59 meV per atom above another structure of this formula, a measured one (COD 9011351) in space group Pca2_1.", "In r²SCAN, a gap as narrow as this crystal's is often half the real one, or less."]}, "run_times": {"this_property": ["HSE06 single point (18 atoms, 36 k-points): 78 s on 16 vCPUs (AMD EPYC).", "HSE06 DFPT permittivity and Born charges with their ground state (18 atoms, 36 k-points): 24 min on 16 vCPUs (AMD EPYC).", "Together these used 6.6 vCPU-hours."]}}